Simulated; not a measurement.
{"formula": "Bi12TiO20", "space_group": "I23", "property": "the gap in a hybrid made for molecules, with unscreened exchange at long range", "method": {"name": "a long-range corrected hybrid, starting from the crystal as relaxed in r²SCAN", "program": "dft", "settings": {"hybrid": "LC-wPBE"}, "run_in": "LC-ωPBE", "as_run": ["The DFT code calculated the crystal as relaxed in r²SCAN, with no atom moved, in LC-ωPBE, which has no exact exchange at short range and 100% at long range, on PBE."], "in_general": "CAM-B3LYP (Yanai et al., 2004) and LC-ωPBE (Vydrov and Scuseria, 2006) lack a crystal's screening. Spin–orbit coupling and zero-point motion are left out. Allowing for those, in our tests CAM-B3LYP's gaps were 1 to 3 eV too wide in semiconductors and main-group oxides, and LC-ωPBE's 4 to 5, reaching 5 and 7 with partly filled d shells. CAM-B3LYP was within about 1 eV in alkali halides and alkaline-earth fluorides. The DFT code gives the levels and the moments. Our own scripts find the band edges, taking levels between the k-mesh's points from a like hybrid of shorter range.", "caveats": ["Spin–orbit coupling, which is left out, may narrow this gap. In our tests on 266 insulators with bismuth, pooled over methods from PBE and r²SCAN to hybrids and G₀W₀, it took 0.45 eV off the gap in the median, and up to 1.7."]}, "notes": ["The DFT code calculated the crystal as relaxed in r²SCAN, with no atom moved, in LC-ωPBE, which has no exact exchange at short range and 100% at long range, on PBE."], "values": {"band_gap_by_LC-ωPBE_in_eV": 8.28}, "structure": {"cell": {"a": 10.217}, "sites": [["Bi", "24f", 0.0159, 0.1769, 0.3189], ["Ti", "2a", 0, 0, 0], ["O", "8c", 0.1932, 0.1932, 0.1932], ["O", "8c", 0.3967, 0.3967, 0.3967], ["O", "24f", 0.0125, 0.3667, 0.7478]], "relaxed_in": "r²SCAN", "starting_structure": "a calculated one from the Materials Project"}, "notes_on_the_results": {"notes": ["Band gap (LC-ωPBE): 8.28 eV, indirect, from Γ to H. The least direct gap is 8.77 eV, at a point near k = (0.59, 0.03, 0). Spin–orbit coupling, which is left out, may narrow this gap. In our tests on 266 insulators with bismuth, pooled over methods from PBE and r²SCAN to hybrids and G₀W₀, it took 0.45 eV off the gap in the median, and up to 1.7. r²SCAN's own gap is 2.86 eV, and its least direct gap is 3.26 eV. Here k is in the reciprocal axes of the conventional cell."]}, "run_times": {"this_calculation": ["LC-ωPBE single point (33 atoms, 3×3×3 k-mesh): 3.3 min on 16 vCPUs (Intel Xeon).", "The DFT code, double-range-separated hybrid single point with band energies (33 atoms, 3×3×3 k-mesh, bands at 4 k-points): 5.4 min on 16 vCPUs (Intel Xeon).", "Together these used 2.3 vCPU-hours."]}}